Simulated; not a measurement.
{"property": "hyperfine couplings of a paramagnetic defect, as ESR and ENDOR would see them", "host": "Hf₀.₅Zr₀.₅O₂ in hafnia's polar orthorhombic form, with Hf and Zr in alternate (001) planes", "formula": "HfZrO4", "defect": "La on a site of Zr next to a vacancy of O", "symbol": "La_Zr–v_O", "charge": 2, "spin_S": "1/2", "lies_on": "site 1 of O's 4 kinds (1 Hf and 2 Zr at a mean 2.11 Å in the crystal)", "method": "Every coupling is calculated by DFT, and not measured, in the plane-wave PAW program VASP 6.6.1 (a patched build), with the tensors as in Szász, Hornos, Marsman and Gali (Phys. Rev. B 88, 075202). Each is under its method's name: the screened hybrid HSE06; DD-PBE0, an unscreened hybrid with a share of 1/ε∞ = 0.205 of exact exchange (with ε∞ from r²SCAN in our DFT code); the meta-GGA r²SCAN; or the GGA PBEsol. With less exact exchange a trapped carrier tends to spread further. The cell has 144 sites, on r²SCAN's lattice from our DFT code, with the Γ point alone, a cutoff of 400 eV and the PAW files Hf_sv, La_GW, O and Zr_sv_GW. The starting structure and the spin came from an earlier search over sites, shapes and spins, in r²SCAN and HSE06 in our DFT code. HSE06 relaxed it at that spin, aiming at forces under 0.05 eV/Å. Each method was then made self-consistent at that one structure and spin, from HSE06's orbitals. The contact term includes VASP's perturbative term for the core's polarisation at O, which VASP finds with a GGA's potential in every method. It leaves out the frozen core's polarisation at Hf, La and Zr. No quadrupole coupling is given for La and Hf, as the field gradient there depends too much on the PAW file or on spin–orbit coupling. The calculation is scalar-relativistic, with no spin–orbit coupling, and so has no g shift and no orbital term. It has no vibrations either. Nuclear spins, moments and abundances are from EasySpin's table, after Stone (IAEA INDC(NDS)-0658 and 0650).", "lab_check": "For nuclei other than transition-metal guests' own, the method passed its check against 73 measured couplings of 45 centres: HSE06's median error in a coupling's size was 7%, with 65 within 30%. DD-PBE0's was 7%, r²SCAN's 10% and PBEsol's 19%. HSE06's median error in 16 measured quadrupole couplings' sizes was 8%, and 58 of 71 centres had the point group of their source's model. Signs weren't checked, and many of the measured values were read from abstracts or from others' tables. Another 8 measured centres have no finished calculation.", "known_error": "In tests in HSE06 on a few centres, the largest coupling of the atom with the most spin changed by up to 7% in a cell twice as large (5 centres, in SiC, AlN, Si₃N₄ and HfO₂), by up to 3% with a higher cutoff and finer grids (9 centres), and by under 1% when relaxed further (10). In the first two of those tests, weaker couplings changed by up to 11% and 6%. All of those were at the Γ point. For five more centres in smaller cells of InGaZnO₄, In₂O₃ and ZnO, three of them at a mean-value point, the higher cutoff and finer grids changed none by over 4%. In narrower gaps the spin reaches further, and the errors are larger: for Se⁺ in Si, in PBEsol, 512 sites on a mesh changed the nearest Si's coupling by about 20%, and a weaker one by over a factor of two. Each PAW file was tested on a few small radicals or free ions, against all-electron X2C in PySCF in the same functional, with the coupling's operator by our own code. Each isotope below has VASP's error in a for the worst test with s-like spin, and for the worst with pure p or d spin, whose a comes from polarisation alone, where there was such a test. Those errors are percentages of the all-electron HSE06 value, and a positive one lies on the side away from zero. With p or d spin, much of r²SCAN's and PBEsol's difference from HSE06 in a is this error in the core's treatment, so b and the atoms' spins compare the functionals more fairly. The field gradients weren't tested in that way. Quadrupole couplings of B, Zn, Ga, Ge and In may be somewhat off. Searching 61 defects again, with three times the random moves, found a lower state at 7 of their 183 stable charges (4%).", "definitions": "Couplings are for H = S·A·I, with the state's whole spin S, and include the sign of the isotope's magnetic moment. The isotropic part a is the contact term. The axial part b is half of the dipolar principal value of largest size, so an axial tensor has a + 2b along its axis and a − b across it. At g = 2, 28.0 MHz splits a line by 1 mT. Vzz is the electric field gradient's principal value of largest size, and η is |Vxx − Vyy|/|Vzz|. In the methods other than HSE06, b and Vzz are from the principal values whose axes lie nearest to HSE06's. An atom's spin is the net spin, in electrons, of all the space that is nearer to it than to any other atom, so a vacancy's is shared among its neighbours. The parts by angular momentum are those within its PAW sphere, which misses much of a diffuse orbital and can take in some of a neighbour's. Places are in Å from the defect's middle. They and the axes are in the Cartesian frame of the primitive cell below. A small v is a vacancy.", "notes": ["A small a of Zr is rough, and wasn't used in finding the point group. The couplings were calculated with VASP's fine grid doubled. "], "structure_in_HSE06": {"in_words": "One La lies on a 7-fold site of Zr, with 7 O at 2.28 to 2.70 Å. A 3-fold site of O is empty, 1.88 Å from the La.", "atoms_as_element_x_y_z_spin": ["La -0.36 0.79 0.36 0.00", "O 1.07 -2.75 -0.88 0.00", "O 0.99 2.03 1.72 0.00", "O -2.30 -0.19 -0.48 0.00", "Hf -0.22 -1.89 -2.37 0.00", "Zr 2.35 -1.83 0.48 0.00", "O 1.19 2.03 -0.99 0.00", "O -1.62 2.35 -0.97 0.00", "O -1.72 2.28 1.70 0.00", "O -1.34 -0.31 2.33 0.48", "O 1.30 -0.64 1.95 0.02", "O 2.79 -0.09 -0.41 0.00", "O -1.49 -2.76 -0.95 0.00", "O 1.52 -0.75 -2.89 0.00", "O -1.01 -0.09 -2.82 0.00", "O -3.58 -0.70 2.16 0.46"]}, "spin_on_all_atoms_by_element": {"HSE06": {"Hf": -0.03, "La": 0.0, "O": 1.04, "Zr": -0.01}, "DD-PBE0": {"Hf": -0.02, "La": 0.0, "O": 1.03, "Zr": -0.01}, "r²SCAN": {"Hf": -0.03, "La": 0.0, "O": 1.03, "Zr": -0.01}, "PBEsol": {"Hf": -0.02, "La": 0.0, "O": 1.02, "Zr": -0.01}}, "isotopes": {"¹³⁹La": {"I": "7/2", "γ/2π_MHz/T": 6.061, "Q_barn": 0.2, "natural_abundance_percent": 99.91, "tests_on_radicals": {"with pure d spin": "none", "with s-like spin": {"all_electron_a_in_HSE06_MHz": 2920, "VASP's_error_percent": {"HSE06": -8, "r²SCAN": -11, "PBEsol": -17}}, "VASP's_error_in_b_in_HSE06_percent": -2}}, "¹⁷O": {"I": "5/2", "γ/2π_MHz/T": -5.774, "Q_barn": -0.0256, "natural_abundance_percent": 0.038, "tests_on_radicals": {"with s-like spin": {"all_electron_a_in_HSE06_MHz": -275, "VASP's_error_percent": {"HSE06": 3, "r²SCAN": 15, "PBEsol": 6}}, "with pure p spin": {"all_electron_a_in_HSE06_MHz": -58.8, "VASP's_error_percent": {"HSE06": 5, "r²SCAN": 69, "PBEsol": 19}}, "VASP's_error_in_b_in_HSE06_percent": 2}}, "¹⁷⁷Hf": {"I": "7/2", "γ/2π_MHz/T": 1.728, "Q_barn": 3.37, "natural_abundance_percent": 18.6, "tests_on_radicals": {"with pure d spin": "none", "with s-like spin": {"all_electron_a_in_HSE06_MHz": 511, "VASP's_error_percent": {"HSE06": 10, "r²SCAN": 10, "PBEsol": 12}}, "VASP's_error_in_b_in_HSE06_percent": -7}}, "⁹¹Zr": {"I": "5/2", "γ/2π_MHz/T": -3.975, "Q_barn": -0.176, "natural_abundance_percent": 11.22, "tests_on_radicals": {"with pure d spin": {"all_electron_a_in_HSE06_MHz": 241, "VASP's_error_percent": {"HSE06": 16, "r²SCAN": 58}}, "with s-like spin": {"all_electron_a_in_HSE06_MHz": -255, "VASP's_error_percent": {"HSE06": -12, "r²SCAN": -9, "PBEsol": -10}}, "VASP's_error_in_b_in_HSE06_percent": 0}}}, "about_the_shells": "No symmetry was imposed on the runs. The approximate point group has those of the crystal's operations that keep the nearby atoms within 0.07 Å (0.2 Å in a flexible network, if its bonds match), and the main spins and their couplings within 15%, in HSE06 or on a mesh if one was run. Spins and tensors are averaged over it, since the supercell and its k-point often have less symmetry than the defect. Where they split like nuclei by more than that, the group found is too low. A shell is the nuclei of one element that lie about as far from the defect's middle and whose principal values match within about 5% of the largest, by symmetry or by chance. Its values are their mean, and its place, neighbours and axis are those of one of them. Only the defect's own atoms, those with the most spin and the most strongly coupled are given, and none that lies nearly as close to the defect's image in the next cell. The values are for one frozen structure, whose spin can be gathered on fewer atoms than ESR finds. A real centre that hops or tunnels between like distortions shows their average, and one on another of the host's sites may differ.", "approximate_point_group": "C1", "shells": [{"nucleus": "¹³⁹La", "count": 1, "role": "the defect's own", "place_Å": "-0.36 0.79 0.36", "from_the_nearest_atom_with_the_most_spin_Å": 2.45, "neighbours": "7 O at 2.28 to 2.70 Å", "spin_on_each_atom": {"HSE06": 0.0, "DD-PBE0": 0.001, "r²SCAN": 0.001, "PBEsol": 0.002}, "spin_in_its_sphere_in_HSE06": {"p": 0.001, "d": -0.001}, "isotropic_a_MHz": {"HSE06": 3.21, "DD-PBE0": 3.3, "r²SCAN": 4.52, "PBEsol": 1.21}, "axial_b_MHz": {"HSE06": 4.53, "DD-PBE0": 4.62, "r²SCAN": 5.0, "PBEsol": 5.11}, "principal_values_in_HSE06_MHz": [12.3, -1.54, -1.11], "axis_of_b_in_HSE06": "-0.32 -0.24 0.91"}, {"nucleus": "¹⁷O", "count": 1, "role": "the one with the most spin in HSE06", "place_Å": "-1.34 -0.31 2.33", "neighbours": "2 Hf at 2.09 to 2.10 Å, 1 O at 2.28 Å and 1 La at 2.45 Å", "spin_on_each_atom": {"HSE06": 0.484, "DD-PBE0": 0.475, "r²SCAN": 0.451, "PBEsol": 0.406}, "spin_in_its_sphere_in_HSE06": {"s": 0.011, "p": 0.41}, "isotropic_a_MHz": {"HSE06": -59.0, "DD-PBE0": -53.9, "r²SCAN": -77.2, "PBEsol": -35.6}, "core's_part_of_a_in_HSE06_MHz": 66.1, "axial_b_MHz": {"HSE06": -76.9, "DD-PBE0": -75.4, "r²SCAN": -71.5, "PBEsol": -62.1}, "principal_values_in_HSE06_MHz": [-213, 18.7, 17.2], "axis_of_b_in_HSE06": "0.88 0.46 0.13", "quadrupole_coupling_eQVzz/h_MHz": {"HSE06": -7.88, "DD-PBE0": -7.7, "r²SCAN": -7.12, "PBEsol": -6.09}, "η_in_HSE06": 0.21}, {"nucleus": "¹⁷O", "count": 1, "place_Å": "-3.58 -0.70 2.16", "from_the_nearest_atom_with_the_most_spin_Å": 2.28, "neighbours": "2 Hf at 2.08 to 2.32 Å, 1 Zr at 2.20 Å and 1 O at 2.28 Å", "spin_on_each_atom": {"HSE06": 0.465, "DD-PBE0": 0.46, "r²SCAN": 0.44, "PBEsol": 0.402}, "spin_in_its_sphere_in_HSE06": {"s": 0.01, "p": 0.397}, "isotropic_a_MHz": {"HSE06": -50.7, "DD-PBE0": -45.9, "r²SCAN": -69.4, "PBEsol": -28.7}, "core's_part_of_a_in_HSE06_MHz": 64.2, "axial_b_MHz": {"HSE06": -74.5, "DD-PBE0": -73.6, "r²SCAN": -70.4, "PBEsol": -62.0}, "principal_values_in_HSE06_MHz": [-200, 24.5, 23.2], "axis_of_b_in_HSE06": "0.96 -0.19 0.18", "quadrupole_coupling_eQVzz/h_MHz": {"HSE06": -7.51, "DD-PBE0": -7.38, "r²SCAN": -6.82, "PBEsol": -5.93}, "η_in_HSE06": 0.22}, {"nucleus": "¹⁷⁷Hf", "count": 1, "place_Å": "-2.82 1.04 2.98", "from_the_nearest_atom_with_the_most_spin_Å": 2.1, "neighbours": "7 O at 2.05 to 2.21 Å", "spin_on_each_atom": {"HSE06": -0.021, "DD-PBE0": -0.02, "r²SCAN": -0.018, "PBEsol": -0.013}, "spin_in_its_sphere_in_HSE06": {"s": -0.001, "p": -0.001, "d": -0.021}, "isotropic_a_MHz": {"HSE06": -23.4, "DD-PBE0": -22.2, "r²SCAN": -22.0, "PBEsol": -18.0}, "axial_b_MHz": {"HSE06": 0.69, "DD-PBE0": 0.65, "r²SCAN": 0.58, "PBEsol": 0.38}, "principal_values_in_HSE06_MHz": [-24.4, -23.7, -22.0], "axis_of_b_in_HSE06": "-0.11 -0.52 0.85"}, {"nucleus": "¹⁷O", "count": 1, "place_Å": "-6.25 -0.12 2.20", "from_the_nearest_atom_with_the_most_spin_Å": 4.92, "neighbours": "2 Hf at 2.03 to 2.19 Å and 1 Zr at 2.16 Å", "spin_on_each_atom": {"HSE06": 0.029, "DD-PBE0": 0.032, "r²SCAN": 0.043, "PBEsol": 0.057}, "spin_in_its_sphere_in_HSE06": {"s": 0.001, "p": 0.026}, "isotropic_a_MHz": {"HSE06": -5.26, "DD-PBE0": -5.09, "r²SCAN": -8.03, "PBEsol": -4.51}, "core's_part_of_a_in_HSE06_MHz": 4.31, "axial_b_MHz": {"HSE06": -5.19, "DD-PBE0": -5.56, "r²SCAN": -7.38, "PBEsol": -9.03}, "principal_values_in_HSE06_MHz": [-15.7, -0.11, -0.03], "axis_of_b_in_HSE06": "1.00 0.09 -0.02", "quadrupole_coupling_eQVzz/h_MHz": {"HSE06": 1.69, "DD-PBE0": 1.64, "r²SCAN": 1.51, "PBEsol": 1.42}, "η_in_HSE06": 0.38}, {"nucleus": "¹⁷⁷Hf", "count": 1, "place_Å": "-0.14 -1.90 2.96", "from_the_nearest_atom_with_the_most_spin_Å": 2.09, "neighbours": "7 O at 2.06 to 2.27 Å", "spin_on_each_atom": {"HSE06": -0.005, "DD-PBE0": -0.004, "r²SCAN": -0.005, "PBEsol": -0.003}, "spin_in_its_sphere_in_HSE06": {"d": -0.005}, "isotropic_a_MHz": {"HSE06": -13.4, "DD-PBE0": -12.9, "r²SCAN": -14.0, "PBEsol": -11.4}, "axial_b_MHz": {"HSE06": -0.26, "DD-PBE0": -0.23, "r²SCAN": -0.2, "PBEsol": -0.09}, "principal_values_in_HSE06_MHz": [-13.9, -13.3, -13.1], "axis_of_b_in_HSE06": "0.84 -0.48 0.26"}, {"nucleus": "¹⁷O", "count": 1, "place_Å": "1.30 -0.64 1.95", "from_the_nearest_atom_with_the_most_spin_Å": 2.69, "neighbours": "1 Zr at 2.16 Å, 2 Hf at 2.17 to 2.18 Å and 1 La at 2.70 Å", "spin_on_each_atom": {"HSE06": 0.022, "DD-PBE0": 0.024, "r²SCAN": 0.03, "PBEsol": 0.035}, "spin_in_its_sphere_in_HSE06": {"s": 0.001, "p": 0.02}, "isotropic_a_MHz": {"HSE06": -5.12, "DD-PBE0": -4.94, "r²SCAN": -6.81, "PBEsol": -4.16}, "core's_part_of_a_in_HSE06_MHz": 3.27, "axial_b_MHz": {"HSE06": -4.05, "DD-PBE0": -4.24, "r²SCAN": -5.17, "PBEsol": -5.72}, "principal_values_in_HSE06_MHz": [-13.2, -1.1, -1.04], "axis_of_b_in_HSE06": "0.92 -0.34 -0.17", "quadrupole_coupling_eQVzz/h_MHz": {"HSE06": -1.37, "DD-PBE0": -1.36, "r²SCAN": -1.35, "PBEsol": -1.28}, "η_in_HSE06": 0.9}, {"nucleus": "⁹¹Zr", "count": 1, "place_Å": "-3.13 -1.81 0.31", "from_the_nearest_atom_with_the_most_spin_Å": 3.09, "neighbours": "7 O at 1.98 to 2.27 Å", "spin_on_each_atom": {"HSE06": -0.007, "DD-PBE0": -0.007, "r²SCAN": -0.007, "PBEsol": -0.005}, "spin_in_its_sphere_in_HSE06": {"s": -0.001, "d": -0.005}, "isotropic_a_MHz": {"HSE06": 4.63, "DD-PBE0": 4.29, "r²SCAN": 3.96, "PBEsol": 4.12}, "axial_b_MHz": {"HSE06": -0.28, "DD-PBE0": -0.31, "r²SCAN": -0.38, "PBEsol": -0.49}, "principal_values_in_HSE06_MHz": [5.1, 4.72, 4.08], "axis_of_b_in_HSE06": "0.19 0.24 0.95", "quadrupole_coupling_eQVzz/h_MHz": {"HSE06": 29.2, "DD-PBE0": 29.1, "r²SCAN": 28.3, "PBEsol": 28.3}, "η_in_HSE06": 0.9}], "agreement_between_methods": {"about": "Each is against HSE06. The overlap is 1 − Σ|s − s′|/Σ(|s| + |s′|) over all atoms, and is 1 where their spins are the same. The counts and the mean are over the shells above that have a principal value of 5 MHz or more in HSE06, and the mean is of the changes' sizes, in the principal value whose axis lies nearest to that of HSE06's largest. DD-PBE0 has nearly HSE06's share of exact exchange in this host, so their agreement is little test.", "DD-PBE0": {"overlap_of_the_atoms'_spins": 0.99, "shells_with_the_same_sign_of_a": "8 of 8", "same_strongest_shell": true, "mean_change_in_the_largest_principal_value_percent": 4}, "r²SCAN": {"overlap_of_the_atoms'_spins": 0.94, "shells_with_the_same_sign_of_a": "8 of 8", "same_strongest_shell": true, "mean_change_in_the_largest_principal_value_percent": 15}, "PBEsol": {"overlap_of_the_atoms'_spins": 0.87, "shells_with_the_same_sign_of_a": "8 of 8", "same_strongest_shell": true, "mean_change_in_the_largest_principal_value_percent": 21}}, "host_crystal": {"space_group": "Pc", "primitive_cell_Å": ["0.0000 5.0511 0.0000", "-0.0077 0.0000 5.0781", "5.2654 0.0000 -0.0080"], "supercell_matrix": [[-2, 1, -1], [1, -2, -1], [-1, -2, 1]], "nearest_image_Å": 12.5}, "run_times": ["a rough start in PBEsol or PBEsol+U, an HSE06 relaxation, and the couplings in HSE06 and then in the three other methods, in VASP (143 atoms): 10,360 s on 16 vCPUs (Intel Xeon)."]}